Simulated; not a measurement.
{"formula": "K8HI4Cl3", "space_group": "R-3m", "property": "orbital make-up of the electronic states", "method": {"name": "r²SCAN+rVV10, with Löwdin's projections of the states", "program": "our DFT code", "known_error": "In our tests on 61 crystals, our DFT code and VASP agreed within 0.05 eV on a centre and 1 point on a share nine times in ten, but another choice of orbitals often changes a share by 10 to 60% of itself, and typically moves a centre by 0.1 eV, or by 0.3 for an early metal's d and 0.7 for a metal's p."}, "notes": ["Our DFT code projects the states on free atoms' orbitals, made orthogonal by Löwdin's method, and our own script averages over energy, so counts and shares are approximate.", "A shell's centre is the mean energy of the middle 80% of its filled states, over all its element's atoms, and its marks are the means around their 10% and 90% points. Its count includes its share of the bonds, so a formally empty shell has one too.", "Energies are from the valence-band top, and states are counted down to −12 eV, or −17 for K 3p, I 5p and Cl 3p. A shell may have gaps between its marks, so its centre is a mean and needn't be a level. Weight in a distant band can pull a mark far out, and the centre too.", "The shares of the highest filled and the lowest empty state are means over any states that are degenerate with them. Those within 0.3 eV can differ, since a flatter band nearby can outweigh that state.", "These states are calculated without spin–orbit coupling, which would split I 5p.", "The remaining notes are on the crystal's structure and ground state.", "The gap in r²SCAN+rVV10 is typically 20 to 30% too narrow, by our tests."], "caution": "Some of these results are doubtful; see the notes after them.", "structure": {"cell": {"a": 9.277, "c": 22.912}, "sites": [["K", "6c", 0, 0, 0.2604], ["K", "18h", 0.1633, 0.8367, 0.0717], ["H", "3a", 0, 0, 0], ["I", "3b", 0, 0, 0.5], ["I", "9d", 0.5, 0, 0.5], ["Cl", "9e", 0.5, 0, 0]], "relaxed_in": "r²SCAN+rVV10", "starting_structure": "a calculated one from the Alexandria database"}, "values": {"filled_shells": {"K 3p": {"electrons_per_atom": 6.0, "centre_eV": -12.96, "lower_mark_eV": -13.1, "upper_mark_eV": -12.9}, "H 1s": {"electrons_per_atom": 1.6, "centre_eV": -0.06, "lower_mark_eV": -0.1, "upper_mark_eV": 0.0}, "I 5p": {"electrons_per_atom": 5.7, "centre_eV": -1.27, "lower_mark_eV": -1.8, "upper_mark_eV": -0.8}, "Cl 3p": {"electrons_per_atom": 5.8, "centre_eV": -2.49, "lower_mark_eV": -2.7, "upper_mark_eV": -2.2}}, "shares_within_0.3_eV_of_the_valence_band_top_percent": {"H 1s": 77, "I 5p": 6, "Cl 3p": 1, "the rest": 16}, "shares_within_0.3_eV_of_the_conduction_band_bottom_percent": {"H 1s": 4, "I 5p": 2, "Cl 3p": 1, "the rest": 93}, "shares_of_the_highest_filled_state_percent": {"H 1s": 78, "I 5p": 9, "the rest": 13}, "shares_of_the_lowest_empty_state_percent": {"H 1s": 9, "the rest": 91}}, "ground_state": {"method": "r²SCAN+rVV10", "program": "our DFT code", "energy_above_hull_meV_per_atom": 31, "magnetic_order": "none"}, "notes_on_the_results": {"notes": ["The highest energy at which K 3p holds most of the states is −12.80 eV, and the next band begins 1.40 eV above that.", "The rest of the states lies in shells that aren't named, such as most elements' outer s, or in no orbital, as between the atoms. At the conduction-band bottom it is so large that the named shells are a poor description. Most metals' empty p shells aren't projected on, so their neighbours' counts and shares take in part of that weight."]}, "run_times": {"this_property": ["Our DFT code, r²SCAN+rVV10 single point with density of states (16 atoms, 4×4×4 k-mesh, 8×8×8 k-mesh for the density of states): 69 s on 16 vCPUs (Intel Xeon)."]}}